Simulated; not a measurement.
{"formula": "Ti5NbZn2", "space_group": "I4/mmm", "property": "optical response and colour of a metal", "method": {"name": "r²SCAN", "program": "dft", "known_error": "In our tests on 21 metals, its reflectance near 633 nm missed the measured one by 4 percentage points in the median, but by 19 to 28 in copper, TiN and AuAl₂, and in an earlier test by 38 in VN."}, "notes": ["The spectrum is that of independent particles, without local fields or spin–orbit coupling. The free electrons' damping isn't calculated, but taken as 0.1 eV. The transitions between bands are smeared by 0.1 eV, and their lifetimes, which would smooth peaks and dips, are left out.", "A reflectance is a flat surface's at normal incidence, and the colour is that of its mirror reflection in daylight. They and ε are means over polarisations. The film is free-standing and has that mean ε, and the sunlight is AM1.5G. The sphere is far smaller than the wavelength, and a value for a range is a mean over photon energy. The dip is the lowest clear local minimum from 390 to 750 nm, and its place is only rough.", "These are the figures of the magnetic order that is given, and can change much with that order. The plasma energy and colour can be far off if the moments are false.", "The lowest plasmon is taken as the first energy at which ε₁ rises through zero with an ε₂ under 2, or under 5 if that zero is sharp. The strongest peak of energy loss can lie far higher. Over 8 eV ε₁ often grazes zero, so the plasmon can be many eV wide, and another zero could have counted. Its energy hasn't been tested against measurement.", "The remaining notes are on the crystal's structure and ground state.", "r²SCAN can give a metal moments that are too large, or that the real one lacks, and can choose the wrong order."], "structure": {"cell": {"a": 4.593, "c": 12.506}, "sites": [["Ti", "2a", 0, 0, 0], ["Ti", "8g", 0, 0.5, 0.1268], ["Nb", "2b", 0, 0, 0.5], ["Zn", "4e", 0, 0, 0.2489]], "relaxed_in": "r²SCAN", "starting_structure": "a calculated one from the Alexandria database"}, "values": {"unscreened_plasma_energy_of_free_electrons_eV": 3.44, "least_unscreened_plasma_energy_over_polarisations_eV": 2.48, "polarisation_of_plasmon_and_onset": "across c", "lowest_plasmon_eV": 17.13, "interband_onset_eV": null, "reflectance_percent": {"450 nm": 52, "550 nm": 54, "633 nm": 54, "650 nm": 55}, "permittivity_at_633_nm": {"ε1": 1.2, "ε2": 22}, "dip_in_reflectance": {"wavelength_nm": 390, "reflectance_percent": 48}, "interband_ε2": {"0.5 eV": 65, "0.75 eV": 51, "1 eV": 35, "1.25 eV": 25, "1.5 eV": 23, "2 eV": 22, "3 eV": 15, "5 eV": 7.1}, "colour_CIELAB": {"L*": 79, "a*": -1, "b*": 2, "C*": 3}, "sunlight_absorbed_by_an_opaque_piece_percent": 42, "daylight_through_a_10_nm_film_percent": 21, "width_of_hyperbolic_range_eV": 0.0, "absorption_of_a_small_sphere_in_water_um2_per_um3": {"400 to 700 nm": 14, "700 to 1350 nm": 5.4}, "mean_interband_ε2_from_800_to_2500_nm": 38}, "ground_state": {"method": "r²SCAN", "program": "dft", "energy_above_hull_meV_per_atom": 51, "magnetic_order": "ferromagnetic"}, "notes_on_the_results": {"notes": ["The free electrons' plasma energy is 3.44 eV (3.8 across c and 2.5 along c). The plasmon is given for light polarised across c, where the crystal conducts best. That polarisation's ε₁ first rises through zero at 1.72 eV, but with an ε₂ of 20 that is too damped to count as a plasmon. The lowest zero that is sharp, or has little loss, is the plasmon at 17.13 eV.", "Up to 8 eV, the mean ε₂ of the transitions between bands has a local peak of 7.6 at 6.2 eV. For light polarised across c, the ε₂ of the transitions between bands is already over 1 at 0.3 eV, the lowest energy that is looked at, so no onset is given. A clear window, in which it stays under 1 just above the plasmon, is looked for only where the plasmon lies under 5 eV.", "At 633 nm, depending on the polarisation, it reflects 53% across c and 57% along c, a contrast of 3 points by the unrounded values.", "The absorption of a small sphere of it in water has no strong, clear peak between 0.5 and 5 eV, but rises to 72 μm² per μm³ by 5 eV. The sphere's plasmon needs ε₁ near −3.5 and a small ε₂.", "From 0.99 eV to 1.71 eV, ε₁ is negative for one polarisation and positive for another, and that is the widest of several such stretches. But to count as hyperbolic it has to be larger in size than ε₂ in both, and no such range is 0.05 eV wide. Within that stretch it comes nearest at 1.35 eV, where ε is −6.0 + 23i across c and 6.3 + 25i along c."]}, "run_times": {"this_property": ["r²SCAN single point with independent-particle optics (8 atoms, 1,024 k-points, 122 bands, k·p interpolation between the k-points, spin-polarised): 71 s on 16 vCPUs (AMD EPYC)."]}}